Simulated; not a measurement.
{"formula": "C13H17ClN4O", "space_group": "P-1", "property": "relaxed structure and formation energy", "method": {"name": "r²SCAN+rVV10", "program": "dft", "known_error": "On molecular and organic crystals with hydrogen in our tests, none with a Hubbard U, it put 14 formation energies 0.1 eV per atom below their measured enthalpies, and made volumes 5% too small, on average. Its competing phases and elements may have used any of our builds. Put on one zero, their energies agreed within 0.13 meV per atom in nine of ten, but about one magnetic run in fifty ended in another state."}, "notes": ["The hull is built from a list of measured and predicted phases of these elements, in the same method. Most of those were relaxed by a learned potential and then loosely by DFT, which in a few left the potential's cell as it was.", "The formation energy leaves out zero-point energy, which matters with so much hydrogen, and in our tests those of compounds rich in N–H bonds lay 0.06 to 0.19 eV per atom below their measured enthalpies.", "The cohesive energy is relative to free atoms, and not to free molecules.", "An organic compound can lie far above the hull and still keep, since its bonds change only over high barriers.", "The groups are judged by their atoms' distances, and leave out bonds to metals.", "A label such as C1 counts that element's sites, in the structure's order.", "The formation energy is relative to graphite, H₂ molecules, O₂ molecules, N₂ molecules and Cl₂ molecules.", "Our list of phases has no other structure of this formula, so none was compared.", "In a crystal of molecules, the gap in r²SCAN+rVV10 was typically 35 to 45% narrower than by G₀W₀ in our tests."], "values": {"formation_energy_eV_per_atom": -0.174, "energy_above_hull_meV_per_atom": 174, "cohesive_energy_eV_per_atom": 4.71, "band_gap_eV": 2.75, "gap_is_direct": false, "least_direct_gap_eV": 2.77, "density_g_per_cm3": 1.35, "volume_Å3_per_atom": 9.59, "magnetic_order": "none", "covalent_groups_of_non_metals_per_formula_unit": {"C13H17N4O": 1}, "dimensions_of_bonding": 0, "is_polar": false, "nearest_neighbours_Å": {"H–N": 1.02, "C–H": 1.08, "C–O": 1.23, "C–N": 1.34, "N–N": 1.34, "C–C": 1.37, "H–Cl": 1.97}, "neighbours": {"C1": "1 O at 1.23 Å, 1 N at 1.37 Å and 1 C at 1.53 Å", "C2, C6, C7 and C10": "1 H at 1.08 to 1.09 Å and 2 C at 1.37 to 1.41 Å (C–C–C 104 to 120°)", "C3": "4 C (2 at 1.53 and 2 at 1.54 Å)", "C4": "2 N at 1.36 and 1.38 Å and 1 C at 1.38 Å", "C5, C8 and C9": "3 H at 1.09 Å and 1 C at 1.53 to 1.54 Å", "C11": "1 H at 1.08 Å, 1 N at 1.34 Å and 1 C at 1.37 Å (N–C–C 120°)", "C12 and C13": "1 N at 1.34 to 1.35 Å and 2 C at 1.39 to 1.45 Å", "H1": "1 N at 1.03 Å, facing 1 Cl at 2.15 Å (N–H···Cl 162°)", "H2, H3, H4, H5, H6, H7, H8, H9, H10, H11, H13, H14, H15 and H17": "1 C at 1.08 to 1.09 Å", "H12": "1 N at 1.02 Å, facing 1 O at 2.09 Å (N–H···O 113°)", "H16": "1 N at 1.05 Å, facing 1 Cl at 1.97 Å (N–H···Cl 167°)", "O": "1 C at 1.23 Å", "N1 and N4": "1 H at 1.03 to 1.05 Å and 2 C at 1.34 to 1.38 Å (C–N–C 123 to 124°)", "N2": "1 H at 1.02 Å, 1 N at 1.34 Å and 1 C at 1.36 Å (N–N–C 112°)", "N3": "1 N at 1.34 Å and 1 C at 1.34 Å (N–N–C 105°)", "Cl": "1 H at 1.97 Å"}, "lowest_mixture_of_other_formulas": [{"formula": "C", "share_of_atoms": 0.347}, {"formula": "NH3", "space_group": "P2_13", "share_of_atoms": 0.222, "formation_energy_eV_per_atom": -0.365, "structure_is_from": "the Materials Project"}, {"formula": "NH3·H2O", "space_group": "Pbca", "share_of_atoms": 0.194, "formation_energy_eV_per_atom": -0.675}, {"formula": "NH4Cl", "space_group": "P-43m", "share_of_atoms": 0.167, "formation_energy_eV_per_atom": -0.706, "structure_is_from": "the Materials Project"}, {"formula": "CH4", "space_group": "I-43m", "share_of_atoms": 0.069, "formation_energy_eV_per_atom": -0.258, "structure_is_from": "the Materials Project"}], "energy_above_that_mixture_meV_per_atom": 174}, "structure": {"cell": {"a": 8.987, "b": 8.855, "c": 9.794, "alpha": 91.55, "beta": 95.85, "gamma": 116.69}, "sites": [["C", "2i", 0.0105, 0.2451, 0.0426], ["C", "2i", 0.1684, 0.7389, 0.4358], ["C", "2i", 0.1984, 0.3421, 0.0335], ["C", "2i", 0.1963, 0.9138, 0.8083], ["C", "2i", 0.2211, 0.3867, 0.8848], ["C", "2i", 0.2139, 0.6589, 0.541], ["C", "2i", 0.2544, 0.0059, 0.6968], ["C", "2i", 0.2714, 0.505, 0.1305], ["C", "2i", 0.2846, 0.232, 0.0762], ["C", "2i", 0.2826, 0.8301, 0.3482], ["C", "2i", 0.3734, 0.6729, 0.5552], ["C", "2i", 0.4293, 0.0632, 0.7199], ["C", "2i", 0.4433, 0.8418, 0.366], ["H", "2i", 0.0569, 0.1943, 0.2453], ["H", "2i", 0.0444, 0.7329, 0.4253], ["H", "2i", 0.1271, 0.5878, 0.6112], ["H", "2i", 0.1596, 0.4646, 0.8539], ["H", "2i", 0.1687, 0.2733, 0.8132], ["H", "2i", 0.1799, 0.0251, 0.6119], ["H", "2i", 0.2087, 0.5832, 0.1042], ["H", "2i", 0.22, 0.1064, 0.0214], ["H", "2i", 0.26, 0.4759, 0.2378], ["H", "2i", 0.25, 0.8922, 0.2654], ["H", "2i", 0.2889, 0.2164, 0.1865], ["H", "2i", 0.3353, 0.8873, 0.9874], ["H", "2i", 0.3548, 0.4577, 0.8763], ["H", "2i", 0.4048, 0.5796, 0.1212], ["H", "2i", 0.4136, 0.2912, 0.0517], ["H", "2i", 0.3979, 0.2325, 0.5134], ["H", "2i", 0.4204, 0.6143, 0.6323], ["O", "2i", 0.0972, 0.7696, 0.052], ["N", "2i", 0.0332, 0.8256, 0.8363], ["N", "2i", 0.332, 0.9212, 0.8889], ["N", "2i", 0.4759, 0.0134, 0.8379], ["N", "2i", 0.4824, 0.7631, 0.4696], ["Cl", "2i", 0.1956, 0.2568, 0.4481]], "relaxed_in": "r²SCAN+rVV10", "before_relaxation": {"source": "a measured one from the Crystallography Open Database", "space_group": "P-1", "cell": {"a": 9.023, "b": 9.164, "c": 9.792, "alpha": 91.64, "beta": 95.58, "gamma": 115.97}, "sites": [["C", "2i", 0.0068, 0.2419, 0.0418], ["C", "2i", 0.1768, 0.7365, 0.4377], ["C", "2i", 0.1924, 0.342, 0.0325], ["C", "2i", 0.1959, 0.9144, 0.8071], ["C", "2i", 0.2128, 0.3871, 0.8838], ["C", "2i", 0.2244, 0.6596, 0.5398], ["C", "2i", 0.2501, 0.0016, 0.6964], ["C", "2i", 0.2573, 0.4972, 0.1302], ["C", "2i", 0.2852, 0.2408, 0.0736], ["C", "2i", 0.288, 0.8269, 0.3498], ["C", "2i", 0.3833, 0.6744, 0.5529], ["C", "2i", 0.4246, 0.0642, 0.7203], ["C", "2i", 0.449, 0.8404, 0.3664], ["H", "2i", 0.0472, 0.1938, 0.2295], ["H", "2i", 0.0672, 0.7274, 0.4276], ["H", "2i", 0.1483, 0.5972, 0.6002], ["H", "2i", 0.1515, 0.45, 0.8587], ["H", "2i", 0.1693, 0.2876, 0.822], ["H", "2i", 0.1853, 0.0166, 0.6207], ["H", "2i", 0.1932, 0.5577, 0.1059], ["H", "2i", 0.2299, 0.1339, 0.0218], ["H", "2i", 0.2454, 0.4675, 0.2252], ["H", "2i", 0.2551, 0.8793, 0.279], ["H", "2i", 0.285, 0.2267, 0.1724], ["H", "2i", 0.3268, 0.8817, 0.9685], ["H", "2i", 0.3308, 0.4525, 0.8754], ["H", "2i", 0.3747, 0.5654, 0.1216], ["H", "2i", 0.4, 0.2972, 0.0527], ["H", "2i", 0.4083, 0.2271, 0.5219], ["H", "2i", 0.4178, 0.6215, 0.6223], ["O", "2i", 0.1, 0.7783, 0.0533], ["N", "2i", 0.0342, 0.8232, 0.8357], ["N", "2i", 0.3314, 0.9278, 0.8904], ["N", "2i", 0.4746, 0.0207, 0.8388], ["N", "2i", 0.4901, 0.7639, 0.4674], ["Cl", "2i", 0.1919, 0.2587, 0.4526]]}}, "measured": ["Measured at 150 K: a = 9.023 Å, b = 9.164 Å, c = 9.792 Å, α = 91.64°, β = 95.58° and γ = 115.97° (Acta Crystallographica E, 2007; COD 2213776). The relaxed volume is 4.4% smaller. In the measured cell, the relaxed fractional coordinates put every atom but H within 0.12 Å of its measured place, and every H within 0.25 Å. A measured place of H is often rough, above all where it was found with X-rays, which hardly see H and put it too near the atom that it is bonded to."], "notes_on_the_results": {"notes": ["DFT reaches this structure both by itself and after a learned potential has taken the relaxation's first steps. No distortion of lower symmetry was looked for, except any that an order of spins or orbitals brings, so the crystal may be unstable against one.", "The strongest bonds, judged by their lengths, form separate C₁₃H₁₇ON₄ groups and single Cl atoms, and the shortest contact between those is H–Cl at 1.97 Å. Between atoms other than H it is N–N at 2.92 Å.", "No moments survive from a start with parallel spins.", "The band gap is indirect, from the zone-boundary point k = (0, 0, 0.5) to the zone-boundary point k = (0.5, 0, 0). The least direct gap lies at the zone-boundary point k = (0.5, 0, −0.5). Here k is in the reciprocal axes of the conventional cell."]}, "run_times": {"relaxation_and_ground_state": ["The learned potential PET-MAD, first guess at the structure, which DFT may not use (72 atoms): 47 s on 4 vCPUs (AMD EPYC).", "r²SCAN+rVV10 single point, 2 runs (72 atoms, 18 k-points, spin-polarised): 17 to 36 s each on 16 vCPUs.", "r²SCAN+rVV10 relaxation, 5 runs (72 atoms): from 20 s (60 k-points, 2 steps) to 2.6 min (18 k-points, 14 steps) on 16 vCPUs, summing to 5.0 min.", "r²SCAN+rVV10 single point with band energies, 2 runs (72 atoms, 18 k-points): 20 s (bands at 78 k-points) and 20 s (bands at 29 k-points) on 16 vCPUs.", "Together these used 1.8 vCPU-hours."]}}